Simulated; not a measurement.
{"formula": "K2Ti2O5", "space_group": "C2/m", "property": "infrared spectrum", "method": {"name": "r²SCAN, from the harmonic vibrations at Γ and the Born charges", "program": "dft", "known_error": "In our tests of r²SCAN on 200 measured infrared and Raman lines of 41 crystals, half of the frequencies were within 1.6% and nine in ten within 7%, soft ones worst, but no intensity was compared with a measurement."}, "notes": ["By symmetry, the optical modes are 8Ag + 4Bg, seen in Raman spectra alone; and 4Au + 8Bu, seen in infrared spectra alone.", "Only a few kinds of bond are examined in naming a mode's motion, so it may also stretch others.", "The lines are at their harmonic, transverse frequencies, and a negative one is imaginary. Stability away from Γ wasn't calculated. Intensities are areas, averaged over directions and for a mole of the formula as it's written. A relative one has the largest as 100, and is null where symmetry forbids the line. Brackets give the direction of the field that is absorbed. Only the main shares of the kinetic energy are given.", "The remaining notes are on the crystal's structure and ground state.", "In a wide-gap oxide of Ti, V, Nb, Ta, Mo or W, the gap in r²SCAN is typically 0 to 15% below the measured edge of absorption, by our tests."], "caution": "Some of these results are doubtful; see the notes after them.", "structure": {"cell": {"a": 11.369, "b": 3.782, "c": 6.619, "beta": 99.8}, "sites": [["K", "4i", 0.4042, 0, 0.6511], ["Ti", "4i", 0.1476, 0, 0.9066], ["O", "2a", 0, 0, 0], ["O", "4i", 0.1255, 0, 0.6443], ["O", "4i", 0.3226, 0, 0.014]], "relaxed_in": "r²SCAN", "starting_structure": "a calculated one from the Materials Project"}, "values": {"infrared_active_lines": 12, "strongest_line_cm-1": 468, "its_intensity_km_per_mol": 2243, "total_intensity_km_per_mol": 8378, "highest_polar_longitudinal_frequency_cm-1": 937, "lines": [{"frequency_cm-1": -6, "symmetry": "Bu (⊥ b)", "relative_intensity": 4, "raman_active": false, "kinetic_energy": "O 73%, K 26%"}, {"frequency_cm-1": 84, "symmetry": "Bg", "relative_intensity": null, "raman_active": true, "kinetic_energy": "K 91%"}, {"frequency_cm-1": 94, "symmetry": "Ag", "relative_intensity": null, "raman_active": true, "kinetic_energy": "K 95%"}, {"frequency_cm-1": 103, "symmetry": "Bu (⊥ b)", "relative_intensity": 4, "raman_active": false, "kinetic_energy": "K 51%, O 36%"}, {"frequency_cm-1": 118, "symmetry": "Au (∥ b)", "relative_intensity": 3, "raman_active": false, "kinetic_energy": "K 66%, Ti 19%"}, {"frequency_cm-1": 150, "symmetry": "Ag", "relative_intensity": null, "raman_active": true, "kinetic_energy": "K 69%, O 21%"}, {"frequency_cm-1": 180, "symmetry": "Bu (⊥ b)", "relative_intensity": 6, "raman_active": false, "kinetic_energy": "K 60%, O 25%"}, {"frequency_cm-1": 188, "symmetry": "Bg", "relative_intensity": null, "raman_active": true, "kinetic_energy": "Ti 51%, O 42%"}, {"frequency_cm-1": 215, "symmetry": "Ag", "relative_intensity": null, "raman_active": true, "kinetic_energy": "O 68%, K 25%"}, {"frequency_cm-1": 226, "symmetry": "Ag", "relative_intensity": null, "raman_active": true, "kinetic_energy": "O 68%, Ti 22%"}, {"frequency_cm-1": 248, "symmetry": "Au (∥ b)", "relative_intensity": 0, "raman_active": false, "kinetic_energy": "O 97%"}, {"frequency_cm-1": 284, "symmetry": "Bg", "relative_intensity": null, "raman_active": true, "kinetic_energy": "O 54%, Ti 45%"}, {"frequency_cm-1": 294, "symmetry": "Au (∥ b)", "relative_intensity": 34, "raman_active": false, "kinetic_energy": "O 73%, Ti 27%"}, {"frequency_cm-1": 294, "symmetry": "Bu (⊥ b)", "relative_intensity": 0, "raman_active": false, "kinetic_energy": "O 93%"}, {"frequency_cm-1": 322, "symmetry": "Ag", "relative_intensity": null, "raman_active": true, "kinetic_energy": "O 58%, Ti 42%"}, {"frequency_cm-1": 407, "symmetry": "Bu (⊥ b)", "relative_intensity": 15, "raman_active": false, "kinetic_energy": "O 78%, Ti 22%"}, {"frequency_cm-1": 458, "symmetry": "Ag", "relative_intensity": null, "raman_active": true, "kinetic_energy": "Ti 91%"}, {"frequency_cm-1": 468, "symmetry": "Bu (⊥ b)", "relative_intensity": 100, "raman_active": false, "kinetic_energy": "O 67%, Ti 33%", "motion": "stretches Ti–O"}, {"frequency_cm-1": 481, "symmetry": "Au (∥ b)", "relative_intensity": 98, "raman_active": false, "kinetic_energy": "O 84%, Ti 16%", "motion": "stretches Ti–O"}, {"frequency_cm-1": 534, "symmetry": "Ag", "relative_intensity": null, "raman_active": true, "kinetic_energy": "O 99%", "motion": "stretches Ti–O"}, {"frequency_cm-1": 642, "symmetry": "Bg", "relative_intensity": null, "raman_active": true, "kinetic_energy": "O 97%", "motion": "stretches Ti–O"}, {"frequency_cm-1": 735, "symmetry": "Bu (⊥ b)", "relative_intensity": 57, "raman_active": false, "kinetic_energy": "O 87%", "motion": "stretches Ti–O"}, {"frequency_cm-1": 844, "symmetry": "Bu (⊥ b)", "relative_intensity": 51, "raman_active": false, "kinetic_energy": "O 79%, Ti 21%", "motion": "stretches Ti–O"}, {"frequency_cm-1": 907, "symmetry": "Ag", "relative_intensity": null, "raman_active": true, "kinetic_energy": "O 73%, Ti 27%", "motion": "stretches Ti–O"}]}, "ground_state": {"method": "r²SCAN", "program": "dft", "energy_above_hull_meV_per_atom": 0, "magnetic_order": "none"}, "notes_on_the_results": {"notes": ["The second strongest line, at 481 cm⁻¹, is 98% as strong as the strongest, so a small error could make them change places.", "The Born charges, as means over directions and each element's atoms, are 1.22 for K, 4.14 for Ti and −2.15 for O. A line's dipole needn't follow from the mean Born charges, since their principal values run from 3.09 to 4.72 for Ti and from −5.35 to −0.76 for O.", "The lowest vibration at Γ, at 6i cm⁻¹, is too near zero to tell whether the crystal would distort."]}, "run_times": {"this_property": ["r²SCAN DFPT Γ-point phonons, permittivity and Born charges with their ground state (9 atoms, 72 k-points, further k-points of its own for the field's response): 15 s on 16 vCPUs (AMD EPYC)."]}}